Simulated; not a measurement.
{"formula": "Ag3In2Sn2", "space_group": "C2/m", "property": "Mössbauer parameters", "of": {"nucleus": "119Sn"}, "method": {"name": "r²SCAN", "program": "dft", "known_error": "In our tests its isomer shifts missed 27 measured ones by 0.12 mm/s on average, and its splittings were typically a quarter off, and too large for tin(II)."}, "notes": ["The parameters are for atoms at rest. Velocities are for the γ ray of 23.87 keV. The splitting has the sign of eQVzz, for the excited level's tabulated quadrupole moment Q of −132 mb (Stone, IAEA, INDC(NDS)-0833, 2021).", "The isomer shift is against CaSnO₃ or SnO₂, from the density at the nucleus by a straight line that is fitted to the measured shifts of 27 sites. How well it ranks similar crystals hasn't been tested.", "Spin–orbit coupling is left out, which can move the gradients at and beside In and Sn. In our tests it moved some heavy elements' by next to nothing, and Bi's in Bi₂Se₃ by over half.", "The remaining notes are on the crystal's structure and ground state.", "r²SCAN puts grey tin, the reference for Sn, about 0.1 eV per atom too far below white tin, the metal (against the real difference in Mehl et al., arXiv:2010.07168). So a metal's formation energy can be about 0.1 eV too high for each Sn atom, as our fit to measured intermetallics also finds, with a wide scatter. That changes its energy above the hull only where elemental Sn is a competing phase."], "structure": {"cell": {"a": 13.757, "b": 4.784, "c": 5.229, "beta": 109.19}, "sites": [["Ag", "2a", 0, 0, 0], ["Ag", "4i", 0.2649, 0, 0.3566], ["In", "4i", 0.1135, 0, 0.6239], ["Sn", "4i", 0.3738, 0, 0.9582]], "relaxed_in": "r²SCAN", "starting_structure": "a calculated one from the Alexandria database"}, "values": {"sites": {"Sn": {"isomer_shift_mm_per_s": 2.53, "quadrupole_splitting_mm_per_s": -0.62, "Vzz_1e21_V_per_m2": 7.39, "asymmetry": 0.24, "Vzz_axis": "at 62° to its shortest bond (to Ag)"}}}, "ground_state": {"method": "r²SCAN", "program": "dft", "energy_above_hull_meV_per_atom": 107, "magnetic_order": "none"}, "notes_on_the_results": {"notes": ["By Löwdin's projections, Sn's valence shell holds 1.62 s and 2.70 p electrons, of which the p orbital along the axis of Vzz holds 0.83 electrons, and the two across it 0.94 each on average. These counts move charge from anions to cations, so they compare only between sites with like neighbours, and to about 0.03 electron. In our tests an imbalance of under 0.2 electron followed the gradient poorly. In a few test crystals an s electron was worth about +3.6 mm/s of shift, and a p electron −0.4."]}, "run_times": {"this_property": ["r²SCAN single point with electric field gradients, 2 runs (7 atoms): 17 s (1,296 k-points) and 28 s (2,560 k-points) on 16 vCPUs (AMD EPYC).", "r²SCAN single point (7 atoms, 576 k-points): 25 s on 16 vCPUs (Intel Xeon).", "Together these used 19 vCPU-minutes."]}}